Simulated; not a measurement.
{"formula": "BaYGe4N7", "space_group": "P6_3mc", "property": "Seebeck coefficient against doping and temperature", "of": {"carriers": "holes"}, "method": {"name": "Boltzmann equation at a constant relaxation time, on HSE06's bands with spin–orbit coupling, as our own script fitted them to its levels and r²SCAN's", "program": "The DFT code and BoltzTraP2 26.3.1", "known_error": "In our only tests with gaps over 1 eV in r²SCAN, on three oxides and TiCoSb, whose gaps reach 2.2 eV, it fell short of all 14 measured coefficients, typically by a third. Our checks add no k-points between the lines that a note describes, so a value can occasionally be off by several times what they show, above all where many bands cross near an edge, as in a supercell."}, "notes": ["Each mass is that of one parabolic band with as many holes and the same conductivity or Seebeck coefficient.", "The values without an axis are for grains of all orientations side by side.", "While one sign of carrier conducts, the coefficient depends on how the relaxation time changes with energy, and not on its length. The second set of values has scattering in proportion to the density of states, which in doped crystals missed measurements by more, nearly always falling short, and sometimes had the wrong sign.", "Doping only moves the Fermi level in the static crystal's bands, which is crude at 10²¹ per cm³. Phonon drag and polarons are left out, and whether the crystal can be so doped or so heated isn't calculated.", "The remaining notes are on the crystal's structure and ground state.", "The gap in r²SCAN is typically 20 to 30% too narrow, by our tests."], "caution": "Some of these results are doubtful; see the notes after them.", "structure": {"cell": {"a": 6.288, "c": 10.272}, "sites": [["Ba", "2b", "1/3", "2/3", 0], ["Y", "2b", "1/3", "2/3", 0.3724], ["Ge", "2a", 0, 0, 0.448], ["Ge", "6c", 0.1734, 0.8266, 0.6828], ["N", "2a", 0, 0, 0.2563], ["N", "6c", 0.1581, 0.8419, 0.5053], ["N", "6c", 0.4933, 0.5067, 0.7398]], "relaxed_in": "r²SCAN", "starting_structure": "a guess, made by putting other elements into another crystal's structure, and relaxing or resizing it with learned potentials"}, "values": {"net_doping_per_cm3": [1e+18, 1e+19, 1e+20, 1e+21], "seebeck_coefficient_microvolt_per_K": {"300 K": [716, 518, 320, 123], "600 K": [766, 567, 368, 168], "900 K": [794, 595, 397, 197]}, "seebeck_coefficient_with_scattering_by_density_of_states_microvolt_per_K": {"300 K": [674, 477, 288, 127], "600 K": [764, 566, 368, 175], "900 K": [796, 597, 399, 200]}, "seebeck_coefficient_by_axis_microvolt_per_K": {"a": {"300 K": [688, 490, 293, 106], "600 K": [769, 570, 373, 185], "900 K": [823, 625, 427, 235]}, "c": {"300 K": [726, 528, 329, 128], "600 K": [765, 566, 367, 164], "900 K": [784, 585, 386, 183]}}, "conductivity_over_relaxation_time_1e18_per_ohm_m_s": {"300 K": [0.013, 0.13, 1.3, 12], "600 K": [0.011, 0.11, 1.1, 10], "900 K": [0.0099, 0.098, 0.98, 9.3]}, "conductivity_over_relaxation_time_by_axis_1e18_per_ohm_m_s": {"a": {"300 K": [0.0053, 0.052, 0.51, 3.9], "600 K": [0.004, 0.04, 0.39, 3.6], "900 K": [0.0038, 0.038, 0.38, 3.7]}, "c": {"300 K": [0.029, 0.29, 2.9, 28], "600 K": [0.025, 0.25, 2.5, 24], "900 K": [0.022, 0.22, 2.2, 20]}}, "fermi_level_below_the_valence_band_top_eV": {"300 K": [-0.15, -0.09, -0.03, 0.05], "600 K": [-0.35, -0.23, -0.11, 0.02], "900 K": [-0.57, -0.39, -0.21, -0.01]}, "conductivity_mass_in_electron_masses": {"300 K": [2.1, 2.2, 2.2, 2.4], "600 K": [2.5, 2.5, 2.6, 2.7], "900 K": [2.9, 2.9, 2.9, 3.0]}, "seebeck_mass_in_electron_masses": {"300 K": [5.6, 5.6, 5.5, 4.6], "600 K": [4.1, 4.1, 4.1, 3.6], "900 K": [3.4, 3.4, 3.4, 3.1]}, "highest_power_factor_over_relaxation_time_1e10_W_per_m_K2_s": {"300 K": 21, "600 K": 30, "900 K": 36}, "doping_at_that_power_factor_per_cm3": {"300 K": 5e+20, "600 K": 8e+20, "900 K": 1e+21}, "seebeck_coefficient_at_that_power_factor_microvolt_per_K": {"300 K": 179, "600 K": 185, "900 K": 197}, "gap_of_these_bands_eV": 2.84}, "ground_state": {"method": "r²SCAN", "program": "dft", "energy_above_hull_meV_per_atom": 0, "magnetic_order": "none"}, "notes_on_the_results": {"notes": ["The bands are r²SCAN's, corrected by a fit to HSE06's own levels at 36 k-points. Near the edges the fit misses a point that is left out of it by about 1 meV, on average.", "The bands have a gap of 2.84 eV, against a gap of 1.98 eV in r²SCAN with spin–orbit coupling.", "Within 0.3 eV of their top, the valence bands have maxima at Γ (one valley), at M (3 valleys, 0.01 eV lower), at A (one valley, in one spin–orbit branch, 0.12 eV lower), at a point near k = (0.07, 0.07, 0) (one valley, 0.13 eV lower) and further off at other points. Here k is in the reciprocal axes of the conventional cell. Valleys with a barrier of under 15 meV between them count as one. Where the coupling parts the spins, a valley that is named for a point may lie beside it. Where two bands cross, the interpolation can make the crossing look like a valley.", "The sums count the calculated bands' states within 1.2 eV of the band edges, with BoltzTraP2's limit on the Fermi function's argument (fd._FD_XMAX) set to 60. For the second set, our script finds the mean squared velocity at each energy in bins of 0.005 meV, on up to eight randomly shifted k-meshes.", "BoltzTraP2 interpolated the bands from 180 k-points that symmetry leaves distinct, and misses further points near the edges by about 1 meV. The crystal's lattice planes lie up to 10.3 Å apart, so each k-point near a band edge was put on a line of 16 across the zone, at right angles to those planes. As a check, the sums were repeated with lines of half as many, and with a Fourier series that is smoother from one line to the next, each time with other random shifts. That changes the given tables of Seebeck coefficients and conductivities by 5% or less, with a coefficient's size taken as at least 86 μV/K and at most 500.", "The highest power factor is sought among the dopings of 10¹⁷ to 10²¹ per cm³ that give the coefficient the carriers' own sign, and leave the Fermi level within 0.5 eV of the gap. At 900 K it is still rising at one of those limits."]}, "run_times": {"this_property": ["r²SCAN+SOC single point with band energies, 6 runs (26 atoms, 48 k-points): from 22 s (bands at 3 k-points) to 2.6 min (bands at 45 k-points) on 16 vCPUs (Intel Xeon), summing to 7.4 min.", "Gaussian-process model of a hybrid's correction to the bands, 3 runs: 1 to 2 s each on 4 vCPUs (AMD EPYC), summing to 5 s.", "HSE06+SOC single point with band energies, 5 runs (26 atoms, 18 k-points, bands at 6 k-points, light settings): 2.0 to 4.1 min each on 32 vCPUs, summing to 17 min.", "r²SCAN+SOC single point with band energies, 2 runs (26 atoms, 48 k-points): 79 s (bands at 50 k-points) and 90 s (bands at 49 k-points) on 16 vCPUs (Intel Xeon).", "BoltzTraP2, band interpolation and Boltzmann transport, 3 runs (26 atoms, 26 bands): from 41 s (180 irreducible k-points) to 46 s (108 irreducible k-points) on 4 vCPUs (AMD EPYC), summing to 2.1 min.", "BoltzTraP2, band interpolation and search for valleys (26 atoms, 26 bands, 87 irreducible k-points): 5 s on 4 vCPUs (AMD EPYC).", "Together these used 12 vCPU-hours."]}}